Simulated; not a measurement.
{"material": "amorphous Hf₆₄Si₂₂Al₁₄ oxide", "family": "amorphous high-κ oxides", "design": {"base": "Hf", "second": "Al", "second_percent": 14, "third": "Si", "third_percent": 22, "fourth": null, "fourth_percent": 0, "nitrogen": 0}, "nominal_atomic_percent": {"Al": 4.78, "Hf": 21.84, "O": 65.87, "Si": 7.51}, "method": "One cell of this glass, which learned potentials quenched from the melt and DFT then relaxed. One cell's values scatter about the glass's. Springs kept the hot anions from pairing. So fast a quench leaves more disorder than a real glass has, and the composition may really crystallise or unmix. VASP then calculated the cells in r²SCAN+rVV10 at one k-point, without spin. A cell counts as relaxed if no force is over 0.15 eV/Å. A learned potential proposes how the ions follow a strain or a field, and directions in which it slides are pinned. That can leave one cell's modulus a fifth too high. The moduli are Voigt's averages, an upper bound. Neighbours are counted within 1.32 times the cation's usual distance to its three nearest anions, and their means are over the cations. The mean bond length averages each kind of bond's median. The formation energy is from the elements' crystals and molecules, whose runs had their own cutoff and k-meshes, with no correction. The electrons' responses are plain r²SCAN's. The spectrum is of independent electrons on a finer mesh, with the empty bands raised by HSE06's shift. Tauc's line is fitted where α is 30,000 to 200,000 per cm, and no gap is given where it ends well below the cells' lowest transitions. The index is at 633 nm, from ε∞ in a finite field, with that spectrum's dispersion.", "check_against_measurements": {"summary": "Against measurements on dense films and bulk glasses of oxides and oxynitrides, this method's mean error, and its root-mean-square error in a change, were: density 1% low and 5% (45 cases); Young's modulus 18% low and 21% (29 cases); index 1% high and 3% (34 cases); dielectric constant κ 3% low and 37% (76 cases); Tauc gap 13% low and 23% (31 cases, and 1 with no value). Over amorphous materials of all sorts, they were 1% high and 2% for 50 bond lengths, and 1% high and 13% for 53 coordination numbers. No formation energy or thermal conductivity was compared.", "properties": {"density": {"bar": "met", "least_change_taken_as_resolved": "12%"}, "Young's modulus": {"bar": "missed, with an error in a change of 21% (23% among films), against a bar of 11% and 64% for predicting no change", "least_change_taken_as_resolved": "26%"}, "refractive index": {"bar": "missed, with an error in a change of 4.1% among films, against a bar of 3.5% and 19% for predicting no change", "least_change_taken_as_resolved": "7%"}, "dielectric constant κ": {"bar": "missed, with an error in a change of 37% (45% among films), against a bar of 15% and 90% for predicting no change", "least_change_taken_as_resolved": "57%"}, "Tauc gap": {"bar": "missed, with an error in a change of 23%, against a bar of 9% and 39% for predicting no change", "least_change_taken_as_resolved": "26%"}, "mean bond length": {"bar": "missed, with an error in a change of 2.7% among films, against a bar of 2% and 22% for predicting no change", "least_change_taken_as_resolved": "4%"}, "mean coordination number": {"bar": "missed, with an error in a change of 13% (15% among films), against a bar of 10% and 69% for predicting no change", "least_change_taken_as_resolved": "17%"}}}, "atoms_in_the_cell": {"Al": 4, "Hf": 22, "O": 66, "Si": 8}, "density_g_per_cm3": 6.837, "youngs_modulus_gpa": 101.588, "mean_coordination": 5.265, "mean_bond_length_angstrom": 1.966, "formation_energy_ev_per_atom": -3.437, "bulk_modulus_gpa": 87.161, "shear_modulus_gpa": 38.9, "failures": [], "structure_from_the_learned_potential": {"cubic_cell_side_angstrom": 10.913, "positions_angstrom": {"Al": [[3.549, 0.904, 4.013], [9.965, 0.824, 10.83], [1.088, 0.178, 8.428], [9.426, 0.418, 2.993]], "Hf": [[6.493, 6.125, 3.378], [3.255, 5.906, 4.546], [9.389, 8.433, 9.617], [1.014, 4.177, 1.807], [9.342, 6.435, 1.34], [1.647, 3.047, 4.69], [9.043, 3.911, 4.21], [7.4, 9.112, 1.148], [6.573, 8.558, 7.905], [5.842, 0.792, 1.839], [0.158, 4.711, 7.004], [1.839, 2.815, 9.887], [7.344, 0.622, 9.485], [4.047, 1.65, 7.42], [9.84, 1.057, 5.961], [8.169, 3.516, 0.738], [1.794, 0.418, 1.663], [8.495, 6.433, 6.447], [3.948, 8.858, 2.685], [1.866, 8.169, 7.008], [1.079, 6.049, 9.81], [6.672, 5.852, 9.614]], "O": [[7.359, 10.352, 8.005], [2.485, 4.277, 3.285], [4.838, 6.249, 10.142], [6.395, 3.802, 10.152], [8.547, 4.838, 2.573], [9.959, 10.371, 4.476], [8.7, 8.042, 7.801], [10.617, 8.174, 3.133], [0.414, 9.053, 9.411], [9.241, 1.807, 4.056], [3.766, 0.153, 2.263], [9.292, 8.368, 0.806], [8.166, 1.885, 6.625], [8.074, 10.577, 2.256], [5.942, 4.432, 2.461], [8.671, 1.982, 10.347], [1.85, 9.372, 2.477], [2.616, 7.71, 9.6], [8.958, 7.926, 5.135], [7.312, 2.159, 1.86], [2.009, 4.768, 0.074], [5.811, 9.592, 2.384], [0.031, 3.566, 3.497], [2.252, 10.306, 10.822], [6.422, 10.682, 0.101], [4.84, 7.181, 3.623], [3.799, 3.223, 9.319], [6.974, 3.007, 4.51], [0.947, 6.512, 7.817], [7.475, 5.511, 4.96], [7.291, 7.892, 10.039], [4.864, 2.033, 0.579], [7.518, 7.293, 2.167], [4.718, 10.798, 7.013], [4.854, 2.066, 3.428], [6.058, 8.8, 5.979], [0.468, 1.15, 9.88], [9.985, 5.275, 5.357], [3.239, 7.251, 6.001], [4.122, 8.273, 0.754], [9.301, 5.185, 7.774], [1.833, 1.267, 3.553], [6.721, 6.422, 7.7], [10.169, 6.567, 10.24], [0.59, 8.538, 5.601], [1.806, 2.353, 0.963], [2.216, 9.9, 7.794], [0.075, 2.733, 6.1], [5.596, 2.613, 6.61], [4.92, 8.643, 9.014], [1.23, 7.846, 0.659], [2.415, 7.157, 3.132], [3.173, 1.861, 5.559], [1.934, 4.735, 5.807], [10.578, 0.102, 7.429], [10.162, 3.852, 0.813], [6.448, 0.467, 5.156], [8.999, 10.379, 10.202], [10.567, 0.555, 1.599], [8.003, 5.473, 0.14], [0.349, 6.132, 2.023], [4.812, 4.615, 4.666], [0.765, 4.171, 8.894], [5.604, 1.564, 9.034], [2.177, 1.622, 8.23], [4.158, 10.17, 4.556]], "Si": [[1.681, 8.895, 10.41], [5.142, 2.738, 10.097], [1.11, 7.778, 2.352], [10.233, 8.721, 4.629], [4.245, 7.75, 10.154], [5.379, 10.213, 5.662], [5.545, 3.502, 3.737], [6.78, 1.951, 5.788]]}}, "structure_relaxed_by_dft": {"cubic_cell_side_angstrom": 10.889, "positions_angstrom": {"Al": [[3.53, 0.894, 3.993], [9.97, 0.854, 10.793], [1.111, 0.323, 8.349], [9.368, 0.43, 2.964]], "Hf": [[6.465, 6.083, 3.401], [3.239, 5.905, 4.567], [9.361, 8.401, 9.604], [1.022, 4.17, 1.813], [9.315, 6.416, 1.367], [1.644, 3.032, 4.695], [9.041, 3.915, 4.237], [7.344, 9.037, 1.161], [6.548, 8.54, 7.867], [5.854, 0.748, 1.837], [0.162, 4.681, 7.008], [1.858, 2.876, 9.877], [7.361, 0.614, 9.461], [4.05, 1.643, 7.413], [9.784, 1.039, 5.926], [8.124, 3.52, 0.77], [1.783, 0.418, 1.654], [8.479, 6.419, 6.443], [3.92, 8.822, 2.708], [1.817, 8.196, 7.061], [1.026, 6.08, 9.792], [6.713, 5.813, 9.563]], "O": [[7.368, 10.322, 7.973], [2.483, 4.28, 3.3], [4.888, 6.217, 10.106], [6.416, 3.776, 10.115], [8.521, 4.829, 2.603], [9.917, 10.35, 4.439], [8.677, 8.021, 7.783], [10.582, 8.144, 3.123], [0.456, 8.772, 9.305], [9.215, 1.813, 4.042], [3.748, 0.139, 2.243], [9.251, 8.361, 0.814], [8.129, 1.895, 6.607], [8.019, 10.548, 2.232], [5.95, 4.406, 2.408], [8.656, 1.985, 10.351], [1.83, 9.346, 2.458], [2.668, 7.664, 9.559], [8.917, 7.918, 5.119], [7.308, 2.131, 1.887], [1.993, 4.792, 0.067], [5.783, 9.552, 2.403], [0.038, 3.567, 3.499], [2.191, 10.28, 10.772], [6.439, 10.631, 0.087], [4.818, 7.159, 3.647], [3.817, 3.229, 9.302], [6.957, 2.997, 4.479], [0.924, 6.481, 7.785], [7.468, 5.471, 4.973], [7.281, 7.859, 10.008], [4.886, 2.004, 0.572], [7.489, 7.257, 2.194], [4.726, 10.765, 6.997], [4.835, 2.045, 3.408], [6.054, 8.769, 5.935], [0.502, 1.192, 9.848], [9.994, 5.304, 5.362], [3.174, 7.258, 6.035], [4.135, 8.231, 0.767], [9.244, 5.138, 7.769], [1.814, 1.253, 3.544], [6.69, 6.425, 7.653], [10.082, 6.519, 10.252], [0.571, 8.557, 5.616], [1.815, 2.364, 0.968], [2.211, 9.954, 7.839], [0.043, 2.727, 6.068], [5.558, 2.63, 6.578], [4.936, 8.648, 9.024], [1.248, 7.81, 0.638], [2.399, 7.149, 3.157], [3.176, 1.831, 5.541], [1.948, 4.701, 5.827], [10.557, 0.135, 7.412], [10.128, 3.877, 0.841], [6.424, 0.468, 5.119], [9.069, 10.37, 10.114], [10.531, 0.574, 1.591], [7.945, 5.47, 0.198], [0.365, 6.124, 2.024], [4.828, 4.623, 4.61], [0.727, 4.185, 8.904], [5.616, 1.549, 8.997], [2.151, 1.758, 8.141], [4.126, 10.135, 4.542]], "Si": [[1.706, 8.844, 10.34], [5.158, 2.72, 10.068], [1.102, 7.752, 2.337], [10.2, 8.707, 4.617], [4.275, 7.712, 10.141], [5.363, 10.181, 5.632], [5.535, 3.479, 3.686], [6.745, 1.955, 5.761]]}}, "run_times": ["melt and quench on the learned potential PET-MAD-S 1.6, 3 runs (100 atoms): 4,158 to 5,139 s each on 4 vCPUs (Intel Xeon).", "r²SCAN+rVV10 relaxation in VASP, 6 runs (100 to 102 atoms): 270 to 1,164 s each on 16 vCPUs (AMD EPYC, Intel Xeon).", "r²SCAN response to a field in VASP, 4 runs (100 to 102 atoms): 669 to 1,671 s each on 16 vCPUs (AMD EPYC, Intel Xeon).", "r²SCAN+rVV10 force constants in VASP, 4 runs (100 to 102 atoms): 556 to 889 s each on 16 vCPUs (AMD EPYC).", "r²SCAN+rVV10 elastic constants in VASP, 6 runs (100 to 102 atoms): 739 to 1,478 s each on 16 vCPUs (AMD EPYC, Intel Xeon).", "HSE06 levels in VASP, 4 runs (100 to 102 atoms): 163 to 313 s each on 16 vCPUs (AMD EPYC, Intel Xeon).", "r²SCAN optical spectrum in VASP, 4 runs (100 to 102 atoms): 662 to 1,023 s each on 16 vCPUs (AMD EPYC, Intel Xeon).", "melt and quench on the learned potential PET-MAD-S 1.6 (with VASP's single points, to correct its pressure), 3 runs (100 to 102 atoms): 6,380 to 8,409 s each on 4 vCPUs (AMD EPYC)."]}